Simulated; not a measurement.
{"step": "Ir(MeCp)(cod)* → Ir(cyclo[CCH2CH2CHCHCH2CH2CH])(MeCp)* + H*", "covered_by": "N*, 6 in the cell, or 3.7 a nm²", "abbreviations": {"MeCp": "methylcyclopentadienyl, C6H7", "cod": "1,5-cyclooctadiene, C8H12"}, "face": "Ir(111)", "about": "Part of a network of reactions for the thermal atomic layer deposition of Ir on itself. The slab was cut from the crystal at rev-vdW-DF2's lattice (a = 3.859 Å), and is 11.1 Å thick, with its lowest 67% of atoms held. In rev-vdW-DF2's tests of this slab with Cl, CO and an adatom, a finer k-mesh than the energies' moved an energy of adsorption by up to 0.02 eV (1.0%), a wider cell (where the site was the same) by 0.05 eV (2.3%), and more held layers by 0.06 eV (2.9%), where the percentages are of those energies' mean size.", "method": "Plane-wave PAW DFT in our DFT code. rev-vdW-DF2 made the structures and vibrations, from starts that learned potentials proposed, and r²SCAN+rVV10, optB88-vdW and RPBE are single points on those structures. optB88-vdW is close kin to rev-vdW-DF2, so their agreement shows little. RPBE has no dispersion, so it binds large fragments too weakly, to the slab and to each other. A star marks what is adsorbed. Energies are electronic, with no zero-point energy unless they say so. PET-MAD ran with D3 dispersion. The slab is Ir150, with its lowest 100 atoms held, in a cell of 1.61 nm² by 32.5 Å, with a dipole correction. Its k-mesh is 2×2 shifted for structures and 3×3 shifted for energies, which are extrapolated from a Gaussian smearing of 0.2 eV. Each energy had a search for lower electronic states. rev-vdW-DF2's also tested for a magnet, and the other methods have spin only where it found one. In a bond or a structure the slab's atoms are marked (s) and the layer's (l), and z is from the slab's highest atom under the layer alone. Atoms count as bonded within 1.22 times the sum of their covalent radii plus 0.1 Å, and hollows of different stacking aren't told apart. Wavenumbers are with the slab held still, so by the reduced mass the stretch of a bond to one of its atoms is too low, by up to about half where that atom is much the lighter. The layer is held still too, so the stretch of a heavy atom's bond to one of its light atoms can be several times too low. The layer's copies are spectators, and whatever the equation names is added to them. Every structure has that same count, which stay whole on the slab but are arranged anew, and its energy is taken against the layer alone, as its own search arranged it, which needn't be the lowest way. What is added can squeeze the spectators into the rest of a small cell, which can cost more than on a wide face at this coverage. Only a metal atom that is added, bare or in a complex, may bond to spectators, and not if one of its ligands is their like. Any other bond to one counts as another species, and so as another step. Whether such a layer would form, or last at a process's temperature, isn't tested here. Each reactant and product is at its lowest found, in a cell of its own with the whole layer. But Ir(MeCp)(cod)* was sought by landing the free molecule, so a lower form may lie behind a barrier. A path may pass through such a form, and the values still count from the given one.", "the_layer_alone_in_rev-vdW-DF2": {"copies_by_their_bonds": {"N to 3 Ir": 6}}, "search": "The learned potential PET-MAD began 18 scans and 40 guesses with the bonds half made, tried tops in 64 further arrangements of the spectators, and refined the lowest. DFT tried 3 of its lowest paths, and a lower one may exist. Moves between sites, of the spectators too, are taken to be faster than the step.", "known_errors": ["Against 15 barriers of small molecules on Ru, Rh, Ir and NiAl, derived from measurements (three are those of functionals that match molecular beams, one of them RPBE), the mean absolute error was 0.41 eV (46% of the mean size) in rev-vdW-DF2, 0.50 (55%) in r²SCAN+rVV10, 0.35 (39%) in optB88-vdW and 0.16 (18%) in RPBE. On average rev-vdW-DF2 put the 7 from the gas 0.56 eV (77%) too low, the 5 splittings on the surface 0.29 eV (31%) too low and the 3 recombinations 0.28 eV (22%) too high. In rev-vdW-DF2, 29 differences between them of over 0.2 eV (0.87 on average) were 58% off, and 86% had the right sign. So rev-vdW-DF2 missed our pass mark (0.2 eV and 25%, with differences under 50% off and 85% right in sign). RPBE met it. Trends between faces are barely tested. No measured case had a halogen, a precursor or a large ligand, or was on Mo or a silicide.", "In all 26 whole reactions that were checked against tabulated enthalpies (of metal halides, carbonyls and RuO₄), all four methods put the way from the gaseous precursor to the film too far uphill, by a mean 1.6 to 1.9 eV a molecule (47% to 57% of the mean size). Their spread doesn't show this error, and how it's shared among the steps is unknown.", "That check is of clean faces. Among spectators only two values were checked, water's binding among O on Ru and CO's barrier to burning among O on Rh (with 0.44 of a layer, against the measured 0.5), and the mean absolute error was 0.18 eV (20% of the mean size) in rev-vdW-DF2, 0.33 (37%) in r²SCAN+rVV10, 0.18 (21%) in optB88-vdW and 0.27 (30%) in RPBE. These are too few for a pass.", "A lower arrangement may exist. A fragment that is no step's reactant has seldom had such a start.", "Of 161 random states and tops on covered faces, a search twice as long from another seed found one lower by over 0.1 eV for 29 (18%), by 1.12 eV at most, and only a higher one for 25. It found one for 1 of the 2 that had none.", "In 14 random cases with no spin in the narrower cells, VASP's r²SCAN+rVV10 gave the saddles' heights over their two ends within 0.008 eV of this program's on average (1.0% of their mean size), and 0.04 eV at worst."], "outcome": "The top is a saddle that was converged on DFT's forces, with a negative curvature along its mode. DFT relaxations from its two sides gave the structures before and after it. Those could stop at 0.05 eV/Å, so either may be a shelf and no true minimum.", "top_above_the_reactants_eV": {"covered": {"rev-vdW-DF2": 0.67, "r²SCAN+rVV10": 0.6, "optB88-vdW": 0.72, "RPBE": 1.23, "range": "0.63 eV, 78% of their mean size (0.12 eV without RPBE)"}, "clean": {"r²SCAN+rVV10": 0.13, "optB88-vdW": 0.55, "RPBE": 1.57}}, "top_above_the_free_molecule_eV": {"covered": {"rev-vdW-DF2": -0.68, "r²SCAN+rVV10": -1.03, "optB88-vdW": -0.78, "RPBE": 1.35, "range": "2.38 eV, 248% of their mean size (0.35 eV without RPBE)", "signs": "differ, but only by RPBE's"}, "clean": {"r²SCAN+rVV10": -1.52, "optB88-vdW": -0.82, "RPBE": 2.01}}, "top_above_the_products_eV": {"covered": {"rev-vdW-DF2": 2.53, "r²SCAN+rVV10": 2.81, "optB88-vdW": 2.4, "RPBE": 1.2, "range": "1.61 eV, 72% of their mean size (0.41 eV without RPBE)"}, "clean": {"rev-vdW-DF2": 2.95, "r²SCAN+rVV10": 3.13, "optB88-vdW": 3.03, "RPBE": 2.75}}, "reaction_energy_eV": {"covered": {"rev-vdW-DF2": -1.86, "r²SCAN+rVV10": -2.21, "optB88-vdW": -1.69, "RPBE": 0.03, "range": "2.24 eV, 155% of their mean size (0.52 eV without RPBE)", "signs": "too near zero to tell"}, "clean": {"rev-vdW-DF2": -2.64, "r²SCAN+rVV10": -3.0, "optB88-vdW": -2.48, "RPBE": -1.18}}, "rise_of_the_top_from_the_clean_face_eV": {"r²SCAN+rVV10": 0.48, "optB88-vdW": 0.04, "RPBE": -0.67, "signs": "differ, but only by RPBE's"}, "rates": {"about": "By transition-state theory, at kT/h over the highest in free energy of the top and the two sides, with no tunnelling, diffusion or count of equivalent paths. Where two fragments meet, a constant is per site, and is to be multiplied by both coverages. The adsorbate's atoms vibrate harmonically on a rigid slab, with imaginary modes and those under 50 cm⁻¹ raised to that, which understates the entropy of what is loosely bound. They leave out the layer's own vibrations and the entropy of its arrangements.", "°C": [200, 300, 400], "forward": {"rev-vdW-DF2_zero_point_change_to_the_top_eV": -0.23, "rev-vdW-DF2_prefactor_over_the_top_at_300_°C_per_s": "4.4e+12", "log10_rate_constant_per_s": {"rev-vdW-DF2": [7.9, 8.8, 9.5], "r²SCAN+rVV10": [8.6, 9.4, 10.0], "optB88-vdW": [7.4, 8.4, 9.1], "RPBE": [1.9, 3.8, 5.2], "range": [6.7, 5.6, 4.8], "range_without_RPBE": [1.2, 1.0, 0.9]}}, "backward": {"rev-vdW-DF2_zero_point_change_to_the_top_eV": -0.12, "rev-vdW-DF2_prefactor_over_the_top_at_300_°C_per_s": "9.8e+14", "log10_rate_constant_per_s": {"rev-vdW-DF2": [-10.8, -6.2, -3.0], "r²SCAN+rVV10": [-13.8, -8.7, -5.1], "optB88-vdW": [-9.5, -5.1, -2.1], "RPBE": [3.3, 5.5, 7.0], "range": [17.1, 14.2, 12.1], "range_without_RPBE": [4.3, 3.6, 3.0]}}, "from_the_gas": {"about": "Of an ideal gas that is trapped at every collision, and then either leaves or takes this step, on 15 sites a nm². It assumes a free way to where the path begins, which may be a ready hole in the layer, so the real chance may be orders of magnitude lower.", "collisions_per_site_and_s_at_10_Pa": [4100.0, 3800.0, 3500.0], "log10_chance_per_collision_if_the_way_in_is_free": {"rev-vdW-DF2": [0.0, 0.0, 0.0], "r²SCAN+rVV10": [0.0, 0.0, 0.0], "optB88-vdW": [0.0, 0.0, 0.0], "RPBE": [-18.0, -15.6, -14.0], "range": [18.0, 15.6, 14.0], "range_without_RPBE": [0.0, 0.0, 0.0]}}}, "in_rev-vdW-DF2": {"apart": {"Ir(MeCp)(cod)*": "C to 1 Ir", "Ir(cyclo[CCH2CH2CHCHCH2CH2CH])(MeCp)*": "Ir to 4 Ir; C to 1 Ir (×5)", "H*": "H to 1 Ir"}, "along_the_path": {"before": {"eV_against_the_top_on_the_structures_mesh": -0.53, "parting_C27–H28_Å": 1.15, "bonded": "no bond to the slab"}, "top": {"eV_against_the_top_on_the_structures_mesh": 0.0, "parting_C27–H28_Å": 1.73, "bonded": "C to 1 Ir; H to 1 Ir (×2)"}, "after": {"eV_against_the_top_on_the_structures_mesh": -0.21, "parting_C27–H28_Å": 2.43, "bonded": "C to 1 Ir; H to 2 Ir; H to 1 Ir"}}, "at_the_top": {"bonds_to_the_slab_Å": {"C27–Ir(s)": [2.21], "H28–Ir(s)": [1.64], "H30–Ir(s)": [1.96]}, "own_bonds_Å": {"Ir1–C6": 2.31, "C2–C6": 1.49, "Ir1–C7": 2.32, "C6–C7": 1.42, "Ir1–C9": 2.25, "C7–C9": 1.44, "Ir1–C11": 2.23, "C9–C11": 1.44, "Ir1–C13": 2.21, "C6–C13": 1.45, "C11–C13": 1.44, "Ir1–C15": 2.12, "Ir1–C17": 2.13, "C15–C17": 1.44, "C17–C19": 1.53, "C19–C22": 1.54, "Ir1–C25": 2.11, "C22–C25": 1.52, "Ir1–C27": 2.17, "C25–C27": 1.45, "C27–C29": 1.53, "C29–H30": 1.14, "C15–C32": 1.51, "C29–C32": 1.53}, "bader_charge_e": 0.33, "bader_charges_e": {"Ir1": 0.56, "C2": 0.05, "C6": -0.06, "C7": -0.09, "C9": -0.11, "C11": -0.09, "C13": -0.12, "C15": -0.09, "C17": -0.09, "C19": 0.05, "C22": 0.05, "C25": -0.09, "C27": -0.22, "C29": 0.04, "C32": 0.06}, "work_function_eV": {"the_layer_alone": 5.92, "with_it": 4.56}, "wavenumbers_cm-1": "722i 22 36 38 46 64 98 107 131 146 159 178 194 199 285 288 307 320 331 339 352 356 388 413 487 503 511 564 575 583 617 665 688 784 787 802 806 812 816 826 856 874 877 891 899 915 953 965 975 983 1001 1004 1015 1021 1032 1036 1076 1138 1156 1177 1184 1194 1210 1215 1221 1263 1275 1293 1298 1318 1329 1333 1342 1345 1367 1370 1401 1422 1425 1433 1442 1457 1469 1801 2405 2781 2905 2913 2939 2946 2949 2960 2983 2995 2996 3000 3021 3021 3096 3108 3121 3154", "to_the_nearest_spectators_Å": ["H31–N(l) 2.56", "H8–N(l) 2.59", "H33–N(l) 3.38"], "structure_Å": "Ir1 0.00 0.00 3.97; C2 -0.32 -3.26 4.94; H3 -1.06 -4.01 5.28; H4 0.18 -3.68 4.05; H5 0.42 -3.14 5.74; C6 -1.01 -1.98 4.61; C7 -1.55 -1.62 3.35; H8 -1.48 -2.23 2.45; C9 -2.17 -0.33 3.45; H10 -2.69 0.19 2.65; C11 -2.06 0.11 4.81; H12 -2.48 1.02 5.24; C13 -1.31 -0.89 5.51; H14 -1.04 -0.87 6.57; C15 1.89 -0.32 4.88; H16 1.85 -1.17 5.57; C17 1.33 0.92 5.35; H18 0.89 0.89 6.35; C19 1.85 2.30 4.94; H20 2.93 2.26 4.72; H21 1.75 2.99 5.79; C22 1.06 2.87 3.74; H23 0.22 3.47 4.10; H24 1.69 3.54 3.12; C25 0.48 1.75 2.89; H26 -0.39 2.08 2.28; C27 1.27 0.67 2.35; H28 0.48 -0.64 1.54; C29 2.75 0.54 2.70; H30 3.36 0.09 1.85; H31 3.19 1.54 2.83; C32 3.01 -0.41 3.87; H33 3.06 -1.44 3.49; H34 4.00 -0.19 4.33; Ir(s) 0.90 0.23 0.22; Ir(s) 3.59 0.22 -0.09; N(l) 3.64 3.36 1.10; N(l) -3.15 -3.68 1.10; N(l) 2.25 -3.69 1.11"}}, "notes": ["Some of the clean face's values are from a cell of another width.", "The clean face's top is no saddle.", "In RPBE the reactant lies above the free molecule at this structure, so barriers and rates from that state mean little there."], "doubts": ["The barrier to getting through the layer from the gas has no estimate here, and may be what limits this step.", "Some of these results are doubtful; see the notes after them."], "notes_on_the_results": {"doubts": ["Ir(cyclo[CCH2CH2CHCHCH2CH2CH])(MeCp)* has a ring that lies on the surface, and holds its Ir by only one carbon, so it's well on the way to splitting.", "Ir(cyclo[CCH2CH2CHCHCH2CH2CH])(MeCp)* on the clean face has a ring that lies on the slab, and holds its Ir by only one carbon, so it's well on the way to splitting."]}, "run_times": ["a search for a fragment's layers with the learned potential PET-MAD (181 atoms): 3,808 s on 16 vCPUs (Intel Xeon).", "anneals by molecular dynamics, and relaxations with a learned potential, and not DFT (156 atoms): 113 s on one shared H100.", "relaxations with a learned potential, and not DFT (156 atoms): 1 s on one shared H100.", "rev-vdW-DF2 relaxation of a slab in our DFT code, 4 runs (156 atoms): 243 to 303 s each on 16 vCPUs (AMD EPYC, Intel Xeon).", "a run of our DFT code that needed more memory, 3 runs (156 to 190 atoms): 254 to 493 s each on 16 vCPUs (AMD EPYC, Intel Xeon).", "rev-vdW-DF2 single point on a slab in our DFT code, with a search for lower electronic states, 3 runs (156 to 190 atoms): 760 to 1,382 s each on 32 vCPUs (AMD EPYC, Intel Xeon).", "a search for a fragment's poses with the learned potential PET-MAD (184 atoms): 1,918 s on 16 vCPUs (AMD EPYC).", "a search for a step's saddles with the learned potential PET-MAD, 2 runs (184 to 190 atoms): 1,335 to 2,155 s each on 16 vCPUs (AMD EPYC).", "a search for a fragment's poses among spectators with the learned potential PET-MAD (190 atoms): 743 s on 16 vCPUs (AMD EPYC).", "rev-vdW-DF2 search for a saddle and its ends in our DFT code, with the learned potential PET-MAD choosing the steps (190 atoms): 3,973 s on 16 vCPUs (AMD EPYC).", "r²SCAN+rVV10 single point on a slab in our DFT code, with a search for lower electronic states, 2 runs (156 to 190 atoms): 951 to 1,137 s each on 16 vCPUs (AMD EPYC, Intel Xeon).", "optB88-vdW single point on a slab in our DFT code, with a search for lower electronic states, 2 runs (156 to 190 atoms): 227 to 489 s each on 16 vCPUs (AMD EPYC).", "RPBE single point on a slab in our DFT code, with a search for lower electronic states, 2 runs (156 to 190 atoms): 261 to 332 s each on 16 vCPUs (AMD EPYC, Intel Xeon).", "rev-vdW-DF2 single point on a slab in our DFT code, with a search for lower electronic states (156 atoms): 124 s on 16 vCPUs (Intel Xeon).", "rev-vdW-DF2 force constants of an adsorbate by finite differences in our DFT code, 6 runs (190 atoms): 2,174 to 6,060 s each on 16 vCPUs (AMD EPYC, Intel Xeon)."]}